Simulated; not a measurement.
{"step": "Rh(acac)* → Rh* + acac*", "abbreviations": {"acac": "acetylacetonate, C5H7O2"}, "face": "RhAl(110)", "about": "Part of a network of reactions for the thermal atomic layer deposition of RhAl on itself. The slab was cut from the crystal at rev-vdW-DF2's lattice (a = 2.990 Å), and is 6.4 Å thick, with its lowest 50% of atoms held and Al and Rh outermost. In rev-vdW-DF2 it had the lowest surface energy of 8 endings of 5 low-index faces that aren't polar, each in its smallest cell, at chemical potentials midway between those of the film's equilibria with its two neighbouring solids. In rev-vdW-DF2's tests of this slab with Cl, CO and an adatom, a finer k-mesh than the energies' moved an energy of adsorption by up to 0.04 eV (2.3%), a wider cell (where the site was the same) by 0.009 eV (0.5%), and more held layers by 0.06 eV (3.7%), where the percentages are of those energies' mean size.", "method": "Plane-wave PAW DFT in our DFT code. rev-vdW-DF2 made the structures and vibrations, from starts that learned potentials proposed, and r²SCAN+rVV10, optB88-vdW and RPBE are single points on those structures. optB88-vdW is close kin to rev-vdW-DF2, so their agreement shows little, and RPBE has no dispersion, so it binds large fragments too weakly. A star marks what is adsorbed. Each fragment is alone in its cell on a clean face, where a film that grows is crowded and rough. Energies are electronic, with no zero-point energy unless they say so. The slab is Al32Rh32, with its lowest 32 atoms held, in a cell of 1.01 nm² by 25 Å, with a dipole correction. Its k-mesh is 2×2 shifted for structures and 3×3 for energies, which are extrapolated from a Gaussian smearing of 0.2 eV. Each energy had a search for lower electronic states. rev-vdW-DF2's also tested for a magnet, and the other methods have spin only where it found one. Wavenumbers are with the slab held still, so by the reduced mass the stretch of a bond to one of its atoms is too low, by up to about half where that atom is much the lighter. Reactants and products are each at their lowest found, and apart, from runs that aren't among those timed here. Atoms count as bonded within 1.22 times the sum of their covalent radii plus 0.1 Å, and hollows of different stacking aren't told apart.", "search": "The learned potential PET-MAD began 32 scans, and refined the lowest, which it also tried at 24 other places. Another learned potential climbed from 32 copies of the lowest tops. DFT tried 4 of the lowest paths, and a lower one may exist. Moves between sites and conformers are taken to be faster than the step. One calculator jumped between all these structures, which is the likely cause of any warning on its trajectory's energy.", "known_errors": ["Against 15 barriers of small molecules on Ru, Rh, Ir and NiAl, derived from measurements (three are those of functionals that match molecular beams, one of them RPBE), the mean absolute error was 0.41 eV (46% of the mean size) in rev-vdW-DF2, 0.50 (55%) in r²SCAN+rVV10, 0.35 (39%) in optB88-vdW and 0.16 (18%) in RPBE. On average rev-vdW-DF2 put the 7 from the gas 0.56 eV (77%) too low, the 5 splittings on the surface 0.29 eV (31%) too low and the 3 recombinations 0.28 eV (22%) too high. In rev-vdW-DF2, 29 differences between them of over 0.2 eV (0.87 on average) were 58% off, and 86% had the right sign. So rev-vdW-DF2 missed our pass mark (0.2 eV and 25%, with differences under 50% off and 85% right in sign). RPBE met it. Trends between faces are barely tested. No measured case had a halogen, a precursor or a large ligand, or was on Mo or a silicide.", "In all 26 whole reactions that were checked against tabulated enthalpies (of metal halides, carbonyls and RuO₄), all four methods put the way from the gaseous precursor to the film too far uphill, by a mean 1.6 to 1.9 eV a molecule (47% to 57% of the mean size). Their spread doesn't show this error, and how it's shared among the steps is unknown.", "A random 162 steps were searched again on PET-MAD alone, about three times as hard and from another seed. In rev-vdW-DF2 its top was over 0.1 eV lower (about 14% of a typical barrier) in 24, and that much higher in 11. Only 10 of the lower ones were converged saddles that lead to the products, and those were at most 0.5 eV lower.", "As a test of the program alone, VASP made r²SCAN+rVV10 single points on the same structures for 1099 steps of smaller fragments without spin. Its barriers differed from our DFT code's by a mean 0.004 eV (0.6% of their mean size), and by at most 0.03."], "outcome": "The top is a saddle that was converged on DFT's forces, with a negative curvature along its mode. DFT relaxations from its two sides gave the structures before and after it. Those could stop at 0.05 eV/Å, so either may be a shelf and no true minimum.", "top_above_the_reactants_eV": {"rev-vdW-DF2": 1.08, "r²SCAN+rVV10": 1.2, "optB88-vdW": 1.03, "RPBE": 0.68, "range": "0.52 eV, 52% of their mean size (0.17 eV without RPBE)"}, "reaction_energy_eV": {"rev-vdW-DF2": 0.26, "r²SCAN+rVV10": 0.33, "optB88-vdW": 0.3, "RPBE": 0.25, "range": "0.08 eV, 28% of their mean size (0.07 eV without RPBE)", "signs": "agree"}, "rates": {"about": "By transition-state theory, at kT/h over the highest in free energy of the top and the two sides, with no tunnelling, diffusion or count of equivalent paths. Where two fragments meet, a constant is per site, and is to be multiplied by both coverages. The adsorbate's atoms vibrate harmonically on a rigid slab, with imaginary modes and those under 50 cm⁻¹ raised to that, which understates the entropy of what is loosely bound.", "°C": [200, 300, 400], "forward": {"rev-vdW-DF2_zero_point_change_to_the_top_eV": -0.01, "rev-vdW-DF2_prefactor_over_the_top_at_300_°C_per_s": "3.3e+13", "log10_rate_constant_per_s": {"rev-vdW-DF2": [2.1, 4.2, 5.6], "r²SCAN+rVV10": [0.8, 3.1, 4.7], "optB88-vdW": [2.6, 4.6, 5.9], "RPBE": [6.3, 7.6, 8.5], "range": [5.5, 4.5, 3.8], "range_without_RPBE": [1.8, 1.5, 1.2]}}, "backward": {"rev-vdW-DF2_zero_point_change_to_the_top_eV": -0.03, "rev-vdW-DF2_prefactor_over_the_top_at_300_°C_per_s": "1.1e+14", "log10_rate_constant_per_s": {"rev-vdW-DF2": [5.6, 7.1, 8.2], "r²SCAN+rVV10": [5.0, 6.7, 7.8], "optB88-vdW": [6.6, 7.9, 8.9], "RPBE": [9.7, 10.5, 11.1], "range": [4.7, 3.8, 3.3], "range_without_RPBE": [1.6, 1.2, 1.1]}}}, "in_rev-vdW-DF2": {"apart": {"Rh(acac)*": "Rh to 2 Al and 2 Rh; O to 1 Al; O to 1 Al and 1 Rh", "Rh*": "Rh to 2 Al and 2 Rh", "acac*": "O to 1 Al; C to 1 Rh (×2); O to 1 Al and 1 Rh"}, "along_the_path": {"before": {"eV_against_the_top_on_the_structures_mesh": -0.72, "parting_Rh1–O15_Å": 2.1, "bonded": "Rh to 2 Al and 2 Rh; C to 1 Rh (×2); O to 1 Al and 1 Rh"}, "top": {"eV_against_the_top_on_the_structures_mesh": 0.0, "parting_Rh1–O15_Å": 3.57, "bonded": "Rh to 2 Al and 2 Rh; O to 1 Al; C to 1 Rh"}, "after": {"eV_against_the_top_on_the_structures_mesh": -0.62, "parting_Rh1–O15_Å": 4.59, "bonded": "Rh to 2 Al and 2 Rh; O to 1 Al (×2); C to 1 Rh; H to 1 Rh"}}, "at_the_top": {"bonds_to_the_slab_Å": {"Rh1–Al(s)": [2.32, 2.33], "Rh1–Rh(s)": [2.72, 2.81], "O7–Al(s)": [1.88], "C8–Rh(s)": [2.36]}, "own_bonds_Å": {"C2–C6": 1.5, "C6–O7": 1.29, "C6–C8": 1.42, "C8–C10": 1.47, "C10–C11": 1.52, "C10–O15": 1.24}, "bader_charge_e": -1.75, "bader_charges_e": {"Rh1": -0.99, "C2": 0.01, "C6": 0.73, "O7": -1.31, "C8": -0.17, "C10": 0.89, "C11": -0.02, "O15": -1.14}, "work_function_eV": {"clean": 5.05, "with_it": 4.3}, "d_band_centre_of_the_bonded_atoms_when_clean_eV": -1.61, "largest_move_of_a_slab_atom_Å": 0.22, "wavenumbers_cm-1": "58i 48 52 70 86 88 102 138 140 183 192 211 247 280 356 431 517 528 580 598 699 793 884 982 986 997 1013 1197 1247 1324 1332 1343 1380 1409 1418 1436 1447 1552 2763 2921 2938 3003 3012 3030 3073", "structure_Å": "Rh1 0.00 0.00 1.60; C2 -4.39 -3.18 3.73; H3 -4.57 -2.42 4.50; H4 -5.36 -3.46 3.28; H5 -3.97 -4.09 4.18; C6 -3.47 -2.72 2.64; O7 -2.82 -3.68 2.07; C8 -3.26 -1.38 2.24; H9 -2.19 -1.19 1.99; C10 -3.87 -0.17 2.79; C11 -5.28 -0.16 3.35; H12 -5.88 -1.03 3.04; H13 -5.78 0.76 3.01; H14 -5.24 -0.13 4.45; O15 -3.25 0.91 2.77; Al(s) 1.04 1.30 -0.03; Al(s) -0.80 -1.33 -0.12; Rh(s) 1.82 -1.24 -0.15; Rh(s) -1.66 1.23 -0.16; Al(s) -2.49 -3.72 0.22; Rh(s) -3.45 -1.22 -0.11"}}, "run_times": ["a search for a fragment's poses with the learned potential PET-MAD (79 atoms): 787 s on 16 vCPUs (Intel Xeon).", "a search for a step's saddles with the learned potential PET-MAD (79 atoms): 1,018 s on 16 vCPUs (AMD EPYC).", "rev-vdW-DF2 search for a saddle and its ends in our DFT code, with the learned potential PET-MAD choosing the steps, 2 runs (79 atoms): 548 to 847 s each on 16 vCPUs (AMD EPYC, Intel Xeon).", "rev-vdW-DF2 relaxation of a slab in our DFT code (64 atoms): 21 s on 16 vCPUs (AMD EPYC).", "rev-vdW-DF2 single point on a slab in our DFT code, with a search for lower electronic states, 3 runs (64 to 79 atoms): 12 to 175 s each on 16 vCPUs (AMD EPYC).", "r²SCAN+rVV10 single point on a slab in our DFT code, with a search for lower electronic states, 2 runs (64 to 79 atoms): 72 to 85 s each on 16 vCPUs (AMD EPYC).", "optB88-vdW single point on a slab in our DFT code, with a search for lower electronic states, 2 runs (64 to 79 atoms): 21 to 87 s each on 16 vCPUs (AMD EPYC, Intel Xeon).", "RPBE single point on a slab in our DFT code, with a search for lower electronic states, 2 runs (64 to 79 atoms): 18 to 27 s each on 16 vCPUs (AMD EPYC).", "searches for saddles and their ends with a learned potential, and not DFT (79 atoms): 8 s on one shared H100.", "rev-vdW-DF2 force constants of an adsorbate by finite differences in our DFT code, 3 runs (79 atoms): 472 to 919 s each on 16 vCPUs (Intel Xeon)."]}